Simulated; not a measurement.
{"series": "Core levels after adsorption of the compounds MMe3 on bare cubic TaN(100), distorted", "what_changes": "the central atom M", "about": "These values are gathered from the members' own records, and the series may have further members that aren't given here. A pair of members is compared in the methods that have both. The methods disagree on it if two put it in opposite orders, each by more than any stated margin, and it's otherwise too close to tell if one is within that margin. Signs are counted likewise. A percentage is null where the mean size is within the margin. Agreement between methods doesn't show that they're right.", "quantities": [{"quantity": "shift of the named atom's line from the free molecule's, in eV", "methods_and_checks": ["Plane-wave PAW DFT in VASP 6.6.1, as the difference of total energies with and without a core hole, corrected on a surface for the hole's periodic images. Each functional takes the same structure, which r²SCAN+rVV10 in our DFT code relaxed, mostly from a learned potential's proposal. Each element's binding energies are tied to one measured line, so the functionals' agreement on their size shows little, and it's their changes between members that test them. The runs have a frozen core, and on our test molecules r²SCAN's 2p shifts of Al, Si, P and S were on average 6 to 7% larger than all-electron PySCF's, by up to 0.6 eV, and some metals' were off by as large a share or more. A small shift whose initial- and final-state parts nearly cancel can be off by a larger one. A member with unlike atoms of an element gives the sort that its note names. Unless the quantity names an element, that atom can be of another element from one member to the next, as the one that binds comes first. Outside metals each face has its own zero, its vacuum level, so a change of binding energy between faces includes that of their potentials, and spectra wouldn't show it as it stands. Members can differ in their site and coverage, and their own records have the known errors."], "members": [{"member": "AlMe3", "note": "2p3/2 of Al in AlMe3, bonded to 3 C, and to N of the surface; counted from free AlMe3's Al bonded to 3 C; its own record has a doubt; its sort is unchecked against measurements. Here the slab is probably too thin or too distorted, so Ta's lines may be off by 0.8 eV, which can be most of a shift, and others are less sure.", "r²SCAN": -2.16, "RPBE": -2.26, "PBEsol": -2.15}, {"member": "GaMe3", "note": "2p3/2 of Ga in GaMe3, bonded to 3 C, and to N of the surface; counted from free GaMe3's Ga bonded to 3 C; its own record has a doubt; its sort is unchecked against measurements. Here the slab is probably too thin or too distorted, so Ta's lines may be off by 0.8 eV, which can be most of a shift, and others are less sure.", "r²SCAN": -2.17, "RPBE": -2.26, "PBEsol": -2.12}, {"member": "InMe3", "note": "3d5/2 of In in InMe3, bonded to 3 C, and to N of the surface; counted from free InMe3's In bonded to 3 C; its own record has a doubt; its sort is unchecked against measurements. Here the slab is probably too thin or too distorted, so Ta's lines may be off by 0.8 eV, which can be most of a shift, and others are less sure.", "r²SCAN": -2.03, "RPBE": -2.15, "PBEsol": -2.02}], "agreement": {"margin": 0.1, "all methods": {"on_each_member's_sign": {"agree": 3, "disagree": 0}, "on_each_pair's_order": {"agree": 1, "disagree": 0, "too_close_to_tell": 2}}, "RPBE against r²SCAN": {"on_each_member's_sign": {"agree": 3, "disagree": 0}, "on_each_pair's_order": {"agree": 2, "disagree": 0, "too_close_to_tell": 1}, "mean_difference": -0.103, "mean_absolute_difference_as_percent_of_the_mean_size": 4.9, "mean_absolute_difference_in_changes_between_members_as_percent_of_their_mean_size": null}, "PBEsol against r²SCAN": {"on_each_member's_sign": {"agree": 3, "disagree": 0}, "on_each_pair's_order": {"agree": 1, "disagree": 0, "too_close_to_tell": 2}, "mean_difference": 0.0233, "mean_absolute_difference_as_percent_of_the_mean_size": 1.1, "mean_absolute_difference_in_changes_between_members_as_percent_of_their_mean_size": null}}}, {"quantity": "C 1s binding energy from the Fermi level, in eV", "methods_and_checks": ["Plane-wave PAW DFT in VASP 6.6.1, as the difference of total energies with and without a core hole, corrected on a surface for the hole's periodic images. Each functional takes the same structure, which r²SCAN+rVV10 in our DFT code relaxed, mostly from a learned potential's proposal. Each element's binding energies are tied to one measured line, so the functionals' agreement on their size shows little, and it's their changes between members that test them. The runs have a frozen core, and on our test molecules r²SCAN's 2p shifts of Al, Si, P and S were on average 6 to 7% larger than all-electron PySCF's, by up to 0.6 eV, and some metals' were off by as large a share or more. A small shift whose initial- and final-state parts nearly cancel can be off by a larger one. A member with unlike atoms of an element gives the sort that its note names. Unless the quantity names an element, that atom can be of another element from one member to the next, as the one that binds comes first. Outside metals each face has its own zero, its vacuum level, so a change of binding energy between faces includes that of their potentials, and spectra wouldn't show it as it stands. Members can differ in their site and coverage, and their own records have the known errors."], "members": [{"member": "AlMe3", "note": "1s of C in AlMe3, bonded to 3 H and Al, and to Ta of the surface; its own record has a doubt; its sort is unchecked against measurements. Here the slab is probably too thin or too distorted, so Ta's lines may be off by 0.8 eV, which can be most of a shift, and others are less sure.", "r²SCAN": 284.7, "RPBE": 284.67, "PBEsol": 284.64}, {"member": "GaMe3", "note": "1s of C in GaMe3, bonded to 3 H and Ga, and to Ta of the surface; its own record has a doubt; its sort is unchecked against measurements. Here the slab is probably too thin or too distorted, so Ta's lines may be off by 0.8 eV, which can be most of a shift, and others are less sure.", "r²SCAN": 284.81, "RPBE": 284.77, "PBEsol": 284.75}, {"member": "InMe3", "note": "1s of C in InMe3, bonded to 3 H and In, and to Ta of the surface; its own record has a doubt; its sort is unchecked against measurements. Here the slab is probably too thin or too distorted, so Ta's lines may be off by 0.8 eV, which can be most of a shift, and others are less sure.", "r²SCAN": 284.65, "RPBE": 284.61, "PBEsol": 284.6}], "agreement": {"margin": 0.1, "all methods": {"on_each_member's_sign": {"agree": 3, "disagree": 0}, "on_each_pair's_order": {"agree": 1, "disagree": 0, "too_close_to_tell": 2}}, "RPBE against r²SCAN": {"on_each_member's_sign": {"agree": 3, "disagree": 0}, "on_each_pair's_order": {"agree": 1, "disagree": 0, "too_close_to_tell": 2}, "mean_difference": -0.0367, "mean_absolute_difference_as_percent_of_the_mean_size": 0.0, "mean_absolute_difference_in_changes_between_members_as_percent_of_their_mean_size": 6.3}, "PBEsol against r²SCAN": {"on_each_member's_sign": {"agree": 3, "disagree": 0}, "on_each_pair's_order": {"agree": 2, "disagree": 0, "too_close_to_tell": 1}, "mean_difference": -0.0567, "mean_absolute_difference_as_percent_of_the_mean_size": 0.0, "mean_absolute_difference_in_changes_between_members_as_percent_of_their_mean_size": 6.3}}}, {"quantity": "shift from the substrate's own line, of a surface atom that the species has changed, in eV", "methods_and_checks": ["Plane-wave PAW DFT in VASP 6.6.1, as the difference of total energies with and without a core hole, corrected on a surface for the hole's periodic images. Each functional takes the same structure, which r²SCAN+rVV10 in our DFT code relaxed, mostly from a learned potential's proposal. Each element's binding energies are tied to one measured line, so the functionals' agreement on their size shows little, and it's their changes between members that test them. The runs have a frozen core, and on our test molecules r²SCAN's 2p shifts of Al, Si, P and S were on average 6 to 7% larger than all-electron PySCF's, by up to 0.6 eV, and some metals' were off by as large a share or more. A small shift whose initial- and final-state parts nearly cancel can be off by a larger one. A member with unlike atoms of an element gives the sort that its note names. Unless the quantity names an element, that atom can be of another element from one member to the next, as the one that binds comes first. Outside metals each face has its own zero, its vacuum level, so a change of binding energy between faces includes that of their potentials, and spectra wouldn't show it as it stands. Members can differ in their site and coverage, and their own records have the known errors."], "members": [{"member": "AlMe3", "note": "4f7/2 of surface Ta bonded to 5 N and H, and to C of the species; its own record has a doubt; its sort is unchecked against measurements. Here the slab is probably too thin or too distorted, so Ta's lines may be off by 0.8 eV, which can be most of a shift, and others are less sure.", "r²SCAN": -0.08, "RPBE": -0.11, "PBEsol": -0.12}, {"member": "GaMe3", "note": "4f7/2 of surface Ta bonded to 5 N and H, and to C of the species; its own record has a doubt; its sort is unchecked against measurements. Here the slab is probably too thin or too distorted, so Ta's lines may be off by 0.8 eV, which can be most of a shift, and others are less sure.", "r²SCAN": -0.06, "RPBE": -0.09, "PBEsol": -0.09}, {"member": "InMe3", "note": "4f7/2 of surface Ta bonded to 5 N and H, and to C of the species; its own record has a doubt; its sort is unchecked against measurements. Here the slab is probably too thin or too distorted, so Ta's lines may be off by 0.8 eV, which can be most of a shift, and others are less sure.", "r²SCAN": -0.05, "RPBE": -0.08, "PBEsol": -0.08}], "agreement": {"margin": 0.1, "all methods": {"on_each_member's_sign": {"agree": 0, "disagree": 0, "too_close_to_tell": 3}, "on_each_pair's_order": {"agree": 0, "disagree": 0, "too_close_to_tell": 3}}, "RPBE against r²SCAN": {"on_each_member's_sign": {"agree": 0, "disagree": 0, "too_close_to_tell": 3}, "on_each_pair's_order": {"agree": 0, "disagree": 0, "too_close_to_tell": 3}, "mean_difference": -0.03, "mean_absolute_difference_as_percent_of_the_mean_size": null, "mean_absolute_difference_in_changes_between_members_as_percent_of_their_mean_size": null}, "PBEsol against r²SCAN": {"on_each_member's_sign": {"agree": 0, "disagree": 0, "too_close_to_tell": 3}, "on_each_pair's_order": {"agree": 0, "disagree": 0, "too_close_to_tell": 3}, "mean_difference": -0.0333, "mean_absolute_difference_as_percent_of_the_mean_size": null, "mean_absolute_difference_in_changes_between_members_as_percent_of_their_mean_size": null}}}]}